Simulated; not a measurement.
{"material": "amorphous Al₇₀Mg₃₀ oxide", "family": "amorphous high-κ oxides", "design": {"base": "Al", "second": "Mg", "second_percent": 30, "third": null, "third_percent": 0, "fourth": null, "fourth_percent": 0, "nitrogen": 0}, "nominal_atomic_percent": {"Al": 29.79, "Mg": 12.77, "O": 57.45}, "method": "One cell of this glass, which learned potentials quenched from the melt and DFT then relaxed. One cell's values scatter about the glass's. Springs kept the hot anions from pairing. So fast a quench leaves more disorder than a real glass has, and the composition may really crystallise or unmix. VASP then calculated the cells in r²SCAN+rVV10 at one k-point, without spin. A cell counts as relaxed if no force is over 0.15 eV/Å. A learned potential proposes how the ions follow a strain or a field, and directions in which it slides are pinned. That can leave one cell's modulus a fifth too high. The moduli are Voigt's averages, an upper bound. Neighbours are counted within 1.32 times the cation's usual distance to its three nearest anions, and their means are over the cations. The mean bond length averages each kind of bond's median. The formation energy is from the elements' crystals and molecules, whose runs had their own cutoff and k-meshes, with no correction. The electrons' responses are plain r²SCAN's. The spectrum is of independent electrons on a finer mesh, with the empty bands raised by HSE06's shift. Tauc's line is fitted where α is 30,000 to 200,000 per cm, and no gap is given where it ends well below the cells' lowest transitions. The index is at 633 nm, from ε∞ in a finite field, with that spectrum's dispersion.", "check_against_measurements": {"summary": "Against measurements on dense films and bulk glasses of oxides and oxynitrides, this method's mean error, and its root-mean-square error in a change, were: density 1% low and 5% (45 cases); Young's modulus 18% low and 21% (29 cases); index 1% high and 3% (34 cases); dielectric constant κ 3% low and 37% (76 cases); Tauc gap 13% low and 23% (31 cases, and 1 with no value). Over amorphous materials of all sorts, they were 1% high and 2% for 50 bond lengths, and 1% high and 13% for 53 coordination numbers. No formation energy or thermal conductivity was compared.", "properties": {"density": {"bar": "met", "least_change_taken_as_resolved": "12%"}, "Young's modulus": {"bar": "missed, with an error in a change of 21% (23% among films), against a bar of 11% and 64% for predicting no change", "least_change_taken_as_resolved": "26%"}, "refractive index": {"bar": "missed, with an error in a change of 4.1% among films, against a bar of 3.5% and 19% for predicting no change", "least_change_taken_as_resolved": "7%"}, "dielectric constant κ": {"bar": "missed, with an error in a change of 37% (45% among films), against a bar of 15% and 90% for predicting no change", "least_change_taken_as_resolved": "57%"}, "Tauc gap": {"bar": "missed, with an error in a change of 23%, against a bar of 9% and 39% for predicting no change", "least_change_taken_as_resolved": "26%"}, "mean bond length": {"bar": "missed, with an error in a change of 2.7% among films, against a bar of 2% and 22% for predicting no change", "least_change_taken_as_resolved": "4%"}, "mean coordination number": {"bar": "missed, with an error in a change of 13% (15% among films), against a bar of 10% and 69% for predicting no change", "least_change_taken_as_resolved": "17%"}}}, "atoms_in_the_cell": {"Al": 30, "Mg": 13, "O": 58}, "density_g_per_cm3": 3.07, "youngs_modulus_gpa": 143.685, "mean_coordination": 4.581, "mean_bond_length_angstrom": 1.877, "formation_energy_ev_per_atom": -3.146, "static_dielectric_constant": 8.48, "refractive_index": 1.666, "tauc_gap_ev": 5.092, "bulk_modulus_gpa": 119.747, "shear_modulus_gpa": 55.263, "electronic_dielectric_constant": 2.733, "hse06_gap_between_levels_at_gamma_ev": 5.04, "failures": [], "structure_from_the_learned_potential": {"cubic_cell_side_angstrom": 10.365, "positions_angstrom": {"Al": [[9.542, 4.069, 10.221], [7.612, 5.089, 2.131], [5.332, 4.002, 10.114], [7.468, 0.933, 2.471], [2.029, 2.157, 4.084], [8.959, 8.74, 5.378], [7.006, 5.976, 4.721], [7.271, 3.826, 7.441], [4.477, 1.469, 9.246], [1.417, 9.149, 6.529], [7.296, 10.264, 9.738], [9.458, 1.931, 8.642], [1.941, 5.823, 5.709], [5.483, 9.303, 1.613], [3.847, 0.204, 5.213], [3.5, 7.84, 3.501], [7.202, 7.072, 7.145], [0.708, 3.199, 6.473], [2.204, 0.97, 8.013], [8.616, 7.292, 0.213], [6.882, 0.478, 7.008], [5.579, 8.433, 8.691], [8.396, 8.202, 2.713], [2.207, 5.315, 10.236], [0.839, 9.794, 3.215], [6.019, 2.222, 5.039], [2.403, 8.224, 9.082], [2.726, 10.17, 0.84], [1.817, 4.654, 2.89], [4.501, 4.818, 4.001]], "Mg": [[9.484, 9.196, 8.083], [5.426, 6.306, 1.376], [6.27, 8.974, 4.928], [3.821, 3.574, 6.686], [1.219, 7.547, 1.508], [9.492, 0.977, 4.961], [4.524, 2.063, 2.279], [9.449, 3.409, 3.374], [3.985, 7.383, 6.176], [9.511, 5.084, 5.406], [0.062, 1.725, 1.594], [4.587, 5.835, 8.314], [0.186, 5.747, 8.45]], "O": [[1.912, 7.578, 6.069], [3.582, 1.37, 3.961], [5.935, 5.557, 3.313], [1.211, 9.316, 8.312], [2.54, 8.505, 0.412], [1.71, 6.651, 9.174], [7.675, 5.3, 6.424], [4.227, 8.892, 4.758], [2.99, 0.47, 9.573], [3.386, 5.476, 6.813], [6.533, 8.98, 7.304], [1.87, 5.736, 1.543], [4.669, 7.85, 2.208], [6.391, 4.639, 0.925], [5.126, 3.729, 5.236], [9.104, 5.861, 9.727], [0.65, 1.878, 7.701], [1.24, 0.223, 1.671], [1.037, 3.035, 2.823], [9.807, 2.211, 10.282], [7.128, 2.336, 6.454], [4.234, 0.158, 1.666], [2.204, 3.098, 5.583], [8.256, 4.954, 3.858], [5.739, 4.059, 8.363], [9.749, 2.986, 5.358], [9.025, 1.496, 3.015], [2.665, 0.038, 6.512], [8.411, 0.559, 8.271], [0.61, 4.976, 6.757], [8.375, 8.761, 9.641], [4.011, 5.264, 10.124], [0.902, 4.29, 9.709], [6.95, 9.498, 2.725], [8.879, 7.641, 6.858], [4.672, 2.498, 0.274], [7.476, 6.899, 1.61], [0.934, 5.369, 4.265], [3.517, 2.19, 7.943], [8.711, 3.534, 8.454], [3.942, 8.02, 8.184], [6.282, 6.794, 8.632], [7.3, 0.869, 0.776], [5.931, 0.683, 8.644], [6.295, 1.964, 3.319], [5.925, 6.973, 5.804], [7.89, 7.564, 4.358], [5.425, 0.684, 5.777], [9.615, 9.167, 3.708], [7.83, 10.179, 5.483], [10.199, 9.718, 6.201], [3.471, 3.893, 2.945], [1.037, 0.735, 4.346], [5.882, 9.039, 10.292], [3.457, 6.246, 4.344], [1.917, 8.423, 3.151], [9.702, 7.9, 1.488], [9.035, 4.195, 1.556]]}}, "structure_relaxed_by_dft": {"cubic_cell_side_angstrom": 10.356, "positions_angstrom": {"Al": [[9.529, 4.062, 10.216], [7.6, 5.083, 2.134], [5.329, 3.995, 10.104], [7.464, 0.938, 2.462], [2.018, 2.148, 4.092], [8.951, 8.73, 5.373], [6.994, 5.968, 4.72], [7.263, 3.822, 7.429], [4.473, 1.467, 9.238], [1.412, 9.151, 6.516], [7.291, 10.26, 9.72], [9.449, 1.931, 8.632], [1.937, 5.822, 5.705], [5.483, 9.295, 1.613], [3.841, 0.207, 5.209], [3.501, 7.835, 3.497], [7.193, 7.068, 7.144], [0.707, 3.203, 6.473], [2.2, 0.967, 8.012], [8.608, 7.289, 0.213], [6.873, 0.48, 7.001], [5.565, 8.419, 8.688], [8.388, 8.201, 2.713], [2.201, 5.304, 10.224], [0.837, 9.781, 3.211], [6.019, 2.218, 5.031], [2.399, 8.216, 9.073], [2.728, 10.156, 0.844], [1.819, 4.646, 2.886], [4.501, 4.817, 3.993]], "Mg": [[9.475, 9.185, 8.072], [5.429, 6.304, 1.359], [6.262, 8.967, 4.933], [3.825, 3.562, 6.678], [1.216, 7.536, 1.499], [9.483, 0.973, 4.966], [4.521, 2.067, 2.274], [9.441, 3.404, 3.38], [3.981, 7.374, 6.166], [9.506, 5.095, 5.401], [0.059, 1.725, 1.593], [4.581, 5.821, 8.3], [0.178, 5.747, 8.445]], "O": [[1.911, 7.576, 6.067], [3.578, 1.375, 3.955], [5.937, 5.545, 3.303], [1.211, 9.311, 8.304], [2.542, 8.493, 0.414], [1.703, 6.645, 9.17], [7.659, 5.291, 6.42], [4.224, 8.888, 4.753], [2.989, 0.466, 9.569], [3.383, 5.464, 6.8], [6.526, 8.974, 7.313], [1.863, 5.726, 1.537], [4.676, 7.838, 2.21], [6.387, 4.639, 0.918], [5.129, 3.727, 5.227], [9.098, 5.856, 9.729], [0.651, 1.88, 7.697], [1.242, 0.224, 1.67], [1.041, 3.025, 2.828], [9.792, 2.208, 10.274], [7.125, 2.33, 6.447], [4.237, 0.158, 1.667], [2.202, 3.101, 5.58], [8.254, 4.953, 3.86], [5.734, 4.047, 8.351], [9.743, 2.988, 5.354], [9.021, 1.488, 3.018], [2.666, 0.042, 6.511], [8.405, 0.559, 8.257], [0.608, 4.98, 6.753], [8.367, 8.757, 9.632], [4.005, 5.254, 10.11], [0.896, 4.283, 9.695], [6.946, 9.495, 2.718], [8.87, 7.629, 6.85], [4.663, 2.495, 0.275], [7.473, 6.896, 1.611], [0.938, 5.364, 4.259], [3.512, 2.188, 7.938], [8.701, 3.535, 8.442], [3.931, 8.001, 8.176], [6.268, 6.781, 8.626], [7.297, 0.875, 0.769], [5.934, 0.696, 8.635], [6.292, 1.963, 3.312], [5.918, 6.974, 5.8], [7.879, 7.556, 4.353], [5.419, 0.685, 5.772], [9.611, 9.153, 3.711], [7.815, 10.167, 5.482], [10.18, 9.715, 6.202], [3.476, 3.9, 2.927], [1.035, 0.723, 4.349], [5.875, 9.03, 10.282], [3.463, 6.248, 4.342], [1.919, 8.414, 3.139], [9.695, 7.902, 1.487], [9.024, 4.187, 1.562]]}}, "run_times": ["melt and quench on the learned potential PET-MAD-S 1.6 (with VASP's single points, to correct its pressure), 6 runs (99 to 101 atoms): 5,243 to 6,718 s each on 4 vCPUs (AMD EPYC, Intel Xeon).", "r²SCAN+rVV10 relaxation in VASP, 6 runs (99 to 101 atoms): 217 to 277 s each on 16 vCPUs (AMD EPYC).", "r²SCAN response to a field in VASP, 4 runs (101 atoms): 596 to 1,041 s each on 16 vCPUs (AMD EPYC).", "r²SCAN+rVV10 force constants in VASP, 4 runs (101 atoms): 514 to 866 s each on 16 vCPUs (AMD EPYC).", "r²SCAN+rVV10 elastic constants in VASP, 6 runs (99 to 101 atoms): 547 to 1,217 s each on 16 vCPUs (AMD EPYC, Intel Xeon).", "HSE06 levels in VASP, 4 runs (101 atoms): 83 to 197 s each on 16 vCPUs (AMD EPYC, Intel Xeon).", "r²SCAN optical spectrum in VASP, 4 runs (101 atoms): 398 to 662 s each on 16 vCPUs (AMD EPYC)."]}